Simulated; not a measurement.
{"formula": "YMn2Ge2", "space_group": "I4/mmm", "property": "phonon spectrum", "method": {"name": "harmonic phonons by finite displacements in r²SCAN", "program": "The DFT code for the forces and phonopy 4.13 for the interpolation, with our own scripts for the force constants and sums", "known_error": "In our tests on crystals that r²SCAN makes magnetic metals, the highest optical frequency at Γ, without any longitudinal shift, was typically 4% from the measured one and at worst 19% (12 crystals), but it gave a stable ferromagnet (hcp Co) a large imaginary mode in two programs."}, "notes": ["The force constants are from frozen waves at 7 distinct wavevectors, on a superlattice that is at least 11 Å across.", "In its magnetic state the force constants repeat in a cell 2 times the primitive one, in which modes are counted.", "The electrons are smeared by 0.15 eV, which weakens any anomaly that comes from the Fermi surface.", "The modes are counted in a larger cell than the crystal's primitive one, and each wave holds several of the crystal's own. So Γ, the zone's boundary and a wave that doubles the cell are here the larger cell's, and no frequency counts as the crystal's value at one of those.", "The sums over the modes are given whether or not the crystal survives to each temperature, and leave out anharmonicity, thermal expansion, the electrons' part and the spins' part.", "The k-points can move a metal's low modes far: in our tests a denser mesh raised one by half in one metal, and made a large imaginary one real in another.", "An instability that the Fermi surface causes between the calculated wavevectors could be missed, as could a weak one to a uniform strain.", "The Debye temperature is that of a Debye spectrum with the same mean frequency, and can lie far from the usual one, which rests on the sound waves.", "Wavevectors q are in the reciprocal axes of the conventional cell.", "The remaining notes are on the crystal's structure and ground state.", "r²SCAN can give a metal moments that are too large, or that the real one lacks, and can choose the wrong order.", "r²SCAN's large moments on Mn made several metals' volumes over 5% too large in our tests."], "caution": "The crystal's structure or ground state is in some doubt; see the notes after the results.", "values": {"has_imaginary_modes": false, "highest_frequency_cm-1": 280, "dispersion_in_the_larger_cell_cm-1": {"(ζ, 0, 0)": {"ζ = 0": [0, 0, 0, 73, 73, 74, 74, 97, 97, 110, 126, 126, 126, 139, 139, 152, 162, 183, 189, 233, 233, 235, 235, 235, 252, 252, 253, 257, 257, 265], "ζ = 1/4*": [55, 56, 80, 87, 88, 92, 97, 98, 116, 120, 123, 125, 128, 132, 140, 156, 158, 185, 186, 220, 232, 234, 235, 240, 241, 250, 250, 252, 253, 266], "ζ = 1/2": [86, 92, 93, 93, 95, 97, 103, 110, 116, 117, 119, 121, 140, 145, 152, 154, 173, 175, 211, 215, 222, 224, 235, 236, 237, 244, 248, 249, 252, 265]}, "(ζ, ζ, 0)": {"ζ = 0": [0, 0, 0, 73, 73, 74, 74, 97, 97, 110, 126, 126, 126, 139, 139, 152, 162, 183, 189, 233, 233, 235, 235, 235, 252, 252, 253, 257, 257, 265], "ζ = 1/4*": [71, 76, 85, 103, 105, 106, 112, 118, 120, 122, 123, 126, 126, 130, 145, 159, 160, 183, 186, 204, 222, 225, 237, 238, 241, 242, 245, 255, 259, 272], "ζ = 1/2": [87, 89, 100, 100, 112, 119, 120, 120, 125, 125, 135, 135, 161, 167, 174, 174, 179, 180, 182, 182, 189, 191, 233, 233, 243, 243, 247, 261, 266, 280]}, "(0, 0, ζ)": {"ζ = 0": [0, 0, 0, 73, 73, 74, 74, 97, 97, 110, 126, 126, 126, 139, 139, 152, 162, 183, 189, 233, 233, 235, 235, 235, 252, 252, 253, 257, 257, 265], "ζ = 1/4*": [22, 22, 38, 59, 59, 84, 84, 96, 96, 101, 124, 126, 126, 139, 139, 140, 179, 182, 191, 224, 234, 234, 235, 235, 252, 252, 257, 257, 259, 266], "ζ = 1/2": [42, 42, 42, 42, 73, 73, 89, 89, 95, 95, 122, 126, 126, 136, 139, 139, 176, 192, 205, 205, 234, 234, 234, 234, 252, 252, 257, 257, 263, 265]}}, "density_of_states": {"bin_width_cm-1": 20, "percent_of_modes": [0, 0, 1, 3, 11, 15, 14, 7, 6, 6, 5, 11, 15, 5, 0]}, "mean_frequency_cm-1": 166, "mean_frequency_by_element_cm-1": {"Y": 118, "Mn": 185, "Ge": 171}, "debye_temperature_of_the_mean_frequency_K": 319, "widest_gap_cm-1": 0, "zero_point_energy_meV_per_atom": 30.9, "vibrational_free_energy_meV_per_atom": {"50 K": 31, "100 K": 27, "200 K": 9, "298 K": -21, "600 K": -154, "1000 K": -390}, "vibrational_entropy_J_per_K_mol_atoms": {"50 K": 2.9, "100 K": 10.8, "200 K": 24.1, "298 K": 33.2, "600 K": 50.1, "1000 K": 62.7}, "isochoric_heat_capacity_J_per_K_mol_atoms": {"50 K": 6.9, "100 K": 15.8, "200 K": 21.9, "298 K": 23.5, "600 K": 24.6, "1000 K": 24.8}, "isochoric_specific_heat_at_298_K_J_per_g_K": 0.341, "mean_on_site_force_constant_N_per_m": {"Y": 77, "Mn": 123, "Ge": 144}, "rms_displacement_along_one_axis_at_298_K_Å": {"Y": 0.085, "Mn": 0.084, "Ge": 0.081}, "rms_displacement_along_one_axis_at_0_K_Å": {"Y": 0.041, "Mn": 0.044, "Ge": 0.041}, "rms_displacement_by_axis_at_298_K_Å": {"Y": {"c": 0.09, "perpendicular to c": 0.083}, "Mn": {"c": 0.083, "perpendicular to c": 0.084}, "Ge": {"c": 0.08, "perpendicular to c": 0.082}}}, "structure": {"cell": {"a": 4.079, "c": 10.883}, "sites": [["Y", "2a", 0, 0, 0], ["Mn", "4d", 0, 0.5, 0.25], ["Ge", "4e", 0, 0, 0.3843]], "relaxed_in": "r²SCAN", "starting_structure": "a calculated one from the Materials Project"}, "ground_state": {"method": "r²SCAN", "program": "dft", "energy_above_hull_meV_per_atom": 0, "magnetic_order": "antiferromagnetic"}, "notes_on_the_results": {"notes": ["At Γ the optical modes are at 73 (×2), 74 (×2), 97 (×2), 110, 126 (×3), 139 (×2), 152, 162, 183, 189, 233 (×2), 235, 236 (×2), 252 (×2), 253, 257 (×2) and 265 cm⁻¹.", "On the zone's boundary, where a wave doubles the cell, the lowest mode at each point is 42 cm⁻¹ at q = (0, 0, 1/2), 86 cm⁻¹ at q = (1/2, 0, 1/2), 86 cm⁻¹ at q = (1/2, 0, 0), 87 cm⁻¹ at q = (1/2, 1/2, 0) and 91 cm⁻¹ at q = (1/2, 1/2, 1/2). The softest has 42% of its kinetic energy on Ge, 33% on Mn and 25% on Y, and moves the atoms mostly perpendicular to c.", "The spectrum has no gap wider than 6 cm⁻¹.", "The forces are those of its calculated antiferromagnetic order at 0 K.", "The dispersion's lines are in the reciprocal axes of the conventional cell, and run from Γ up to the wave that doubles the cell in which modes are counted, so each point also has the modes that are folded onto it. A point with * is interpolated, which is least sure for the lowest branches, and can make a real mode imaginary.", "The remaining notes are on the crystal's structure and ground state.", "In its magnetic order, a distortion shifts atoms by up to 0.03 Å, which is averaged out in the structure that is given."]}, "run_times": {"this_property": ["r²SCAN single point, 32 runs (spin-polarised): from 34 s (20 atoms, 288 k-points) to 7.7 min (40 atoms, 144 k-points) on 16 vCPUs (AMD EPYC), summing to 2.3 h.", "r²SCAN single point, 9 runs (80 atoms, 72 k-points, spin-polarised): 6.7 to 11 min each on 32 vCPUs (AMD EPYC), summing to 87 min.", "phonopy, phonon spectrum and thermal properties from given force constants (10 atoms): 3 s on 4 vCPUs (AMD EPYC).", "phonopy, phonon density of states from given force constants (10 atoms): 2 s on 4 vCPUs (AMD EPYC).", "phonopy, phonon dispersion from given force constants (10 atoms): 2 s on 4 vCPUs (AMD EPYC).", "Together these used 83 vCPU-hours."]}}